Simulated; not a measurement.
{"step": "MoHCp(CO)3* → MoH(cyclo[CCHCHCHCH])(CO)3* + H*", "covered_by": "NH*, 16 in the cell, or 9.1 a nm²", "abbreviations": {"Cp": "cyclopentadienyl, C5H5"}, "face": "Mo(110)", "about": "Part of a network of reactions for the thermal atomic layer deposition of Mo on itself. The slab was cut from the crystal at rev-vdW-DF2's lattice (a = 3.149 Å), and is 6.7 Å thick, with its lowest 50% of atoms held. In rev-vdW-DF2's tests of this slab with Cl, CO and an adatom, a finer k-mesh than the energies' moved an energy of adsorption by up to 0.03 eV (1.5%), a wider cell (where the site was the same) by 0.02 eV (0.8%), and more held layers by 0.02 eV (0.9%), where the percentages are of those energies' mean size. ", "method": "Plane-wave PAW DFT in our DFT code. rev-vdW-DF2 made the structures and vibrations, from starts that learned potentials proposed, and r²SCAN+rVV10, optB88-vdW and RPBE are single points on those structures. optB88-vdW is close kin to rev-vdW-DF2, so their agreement shows little. RPBE has no dispersion, so it binds large fragments too weakly, to the slab and to each other. A star marks what is adsorbed. Energies are electronic, with no zero-point energy unless they say so. PET-MAD ran with D3 dispersion. The slab is Mo100, with its lowest 50 atoms held, in a cell of 1.75 nm² by 25 Å, with a dipole correction. Its k-mesh is 2×2 shifted for structures and 3×3 for energies, which are extrapolated from a Gaussian smearing of 0.2 eV. Each energy had a search for lower electronic states. rev-vdW-DF2's also tested for a magnet, and the other methods have spin only where it found one. In a bond or a structure the slab's atoms are marked (s) and the layer's (l), and z is from the slab's highest atom under the layer alone. Atoms count as bonded within 1.22 times the sum of their covalent radii plus 0.1 Å, and hollows of different stacking aren't told apart. Wavenumbers are with the slab held still, so by the reduced mass the stretch of a bond to one of its atoms is too low, by up to about half where that atom is much the lighter. The layer is held still too, so the stretch of a heavy atom's bond to one of its light atoms can be several times too low. The layer's copies are spectators, and whatever the equation names is added to them. Every structure has that same count, which stay whole on the slab but are arranged anew, and its energy is taken against the layer alone, as its own search arranged it, which needn't be the lowest way. What is added can squeeze the spectators into the rest of a small cell, which can cost more than on a wide face at this coverage. Only a metal atom that is added, bare or in a complex, may bond to spectators, and not if one of its ligands is their like. Any other bond to one counts as another species, and so as another step. Whether such a layer would form, or last at a process's temperature, isn't tested here. Each reactant and product is at its lowest found, in a cell of its own with the whole layer. But MoHCp(CO)3* was sought by landing the free molecule, so a lower form may lie behind a barrier. A path may pass through such a form, and the values still count from the given one.", "the_layer_alone_in_rev-vdW-DF2": {"copies_by_their_bonds": {"N to 3 Mo": 11, "N to 4 Mo": 5}}, "search": "The learned potential PET-MAD began 18 scans and 40 guesses with the bonds half made, tried tops in 64 further arrangements of the spectators, and refined the lowest. Another search began from a low pose of MoHCp(CO)3* that DFT had relaxed, and DFT also tried pulling that apart. DFT tried only the lowest few paths, and a lower one may exist. Moves between sites, of the spectators too, are taken to be faster than the step.", "known_errors": ["Against 15 barriers of small molecules on Ru, Rh, Ir and NiAl, derived from measurements (three are those of functionals that match molecular beams, one of them RPBE), the mean absolute error was 0.41 eV (46% of the mean size) in rev-vdW-DF2, 0.50 (55%) in r²SCAN+rVV10, 0.35 (39%) in optB88-vdW and 0.16 (18%) in RPBE. On average rev-vdW-DF2 put the 7 from the gas 0.56 eV (77%) too low, the 5 splittings on the surface 0.29 eV (31%) too low and the 3 recombinations 0.28 eV (22%) too high. In rev-vdW-DF2, 29 differences between them of over 0.2 eV (0.87 on average) were 58% off, and 86% had the right sign. So rev-vdW-DF2 missed our pass mark (0.2 eV and 25%, with differences under 50% off and 85% right in sign). RPBE met it. Trends between faces are barely tested. No measured case had a halogen, a precursor or a large ligand, or was on Mo or a silicide.", "In all 26 whole reactions that were checked against tabulated enthalpies (of metal halides, carbonyls and RuO₄), all four methods put the way from the gaseous precursor to the film too far uphill, by a mean 1.6 to 1.9 eV a molecule (47% to 57% of the mean size). Their spread doesn't show this error, and how it's shared among the steps is unknown.", "That check is of clean faces. Among spectators only two values were checked, water's binding among O on Ru and CO's barrier to burning among O on Rh (with 0.44 of a layer, against the measured 0.5), and the mean absolute error was 0.18 eV (20% of the mean size) in rev-vdW-DF2, 0.33 (37%) in r²SCAN+rVV10, 0.18 (21%) in optB88-vdW and 0.27 (30%) in RPBE. These are too few for a pass.", "A lower arrangement may exist. A fragment that is no step's reactant has seldom had such a start.", "Of 161 random states and tops on covered faces, a search twice as long from another seed found one lower by over 0.1 eV for 29 (18%), by 1.12 eV at most, and only a higher one for 25. It found one for 1 of the 2 that had none.", "In 14 random cases with no spin in the narrower cells, VASP's r²SCAN+rVV10 gave the saddles' heights over their two ends within 0.008 eV of this program's on average (1.0% of their mean size), and 0.04 eV at worst."], "outcome": "The top is a saddle that was converged on DFT's forces, with a negative curvature along its mode. DFT relaxations from its two sides gave the structures before and after it. Those could stop at 0.05 eV/Å, so either may be a shelf and no true minimum.", "top_above_the_reactants_eV": {"covered": {"rev-vdW-DF2": 2.4, "r²SCAN+rVV10": 2.58, "optB88-vdW": 2.38, "RPBE": 2.4, "range": "0.20 eV, 8% of their mean size (0.20 eV without RPBE)"}, "clean": {"rev-vdW-DF2": 1.72, "r²SCAN+rVV10": 1.82, "optB88-vdW": 1.82, "RPBE": 2.03}}, "top_above_the_free_molecule_eV": {"covered": {"rev-vdW-DF2": -1.88, "r²SCAN+rVV10": -2.24, "optB88-vdW": -1.58, "RPBE": 1.3, "range": "3.54 eV, 202% of their mean size (0.66 eV without RPBE)", "signs": "differ, but only by RPBE's"}, "clean": {"rev-vdW-DF2": -3.75, "r²SCAN+rVV10": -4.16, "optB88-vdW": -3.42, "RPBE": -0.86}}, "rise_of_the_top_from_the_clean_face_eV": {"rev-vdW-DF2": 1.87, "r²SCAN+rVV10": 1.92, "optB88-vdW": 1.84, "RPBE": 2.16, "range": "0.32 eV, 16% of their mean size (0.08 eV without RPBE)", "signs": "agree"}, "entrance": "PET-MAD pressed the molecule through the layer onto the slab and lifted it off in several ways, and DFT relaxed only the highest point of the lowest one or two, with the height of its centre held and springs that keep its bonds from stretching far, which can raise it. A point whose layer then moved by over 0.8 Å is passed over, so the easiest way in may be lower. It lay 3.5 Å from the slab, and at -0.32 eV against the free molecule in rev-vdW-DF2. So no clear barrier over the gas was seen, but the potential may hide one further in. The layer moved by up to 0.5 Å in that relaxation, so a point further in may lie higher.", "rates": {"about": "By transition-state theory, at kT/h over the highest in free energy of the top and the two sides, with no tunnelling, diffusion or count of equivalent paths. Where two fragments meet, a constant is per site, and is to be multiplied by both coverages. The adsorbate's atoms vibrate harmonically on a rigid slab, with imaginary modes and those under 50 cm⁻¹ raised to that, which understates the entropy of what is loosely bound. They leave out the layer's own vibrations and the entropy of its arrangements. The products apart have no energy here, so no rise to them is counted.", "°C": [200, 300, 400], "forward": {"rev-vdW-DF2_zero_point_change_to_the_top_eV": -0.18, "rev-vdW-DF2_prefactor_over_the_top_at_300_°C_per_s": "3.4e+13", "log10_rate_constant_per_s": {"rev-vdW-DF2": [-10.2, -6.0, -3.0], "r²SCAN+rVV10": [-12.1, -7.5, -4.3], "optB88-vdW": [-9.9, -5.8, -2.8], "RPBE": [-10.2, -6.0, -3.0], "range": [2.2, 1.7, 1.5], "range_without_RPBE": [2.2, 1.7, 1.5]}}, "from_the_gas": {"about": "Of an ideal gas that is trapped at every collision, and then either leaves or takes this step, on 15 sites a nm². It assumes a free way to where the path begins, which may be a ready hole in the layer, so the real chance may be orders of magnitude lower.", "collisions_per_site_and_s_at_10_Pa": [5100.0, 4700.0, 4300.0], "log10_chance_per_collision_if_the_way_in_is_free": {"rev-vdW-DF2": [0.0, 0.0, 0.0], "r²SCAN+rVV10": [0.0, 0.0, 0.0], "optB88-vdW": [0.0, 0.0, 0.0], "RPBE": [-19.7, -17.5, -16.0], "range": [19.7, 17.5, 16.0], "range_without_RPBE": [0.0, 0.0, 0.0]}}}, "in_rev-vdW-DF2": {"apart": {"MoHCp(CO)3*": "Mo to 4 Mo; C to 3 Mo (×3); O to 1 Mo (×3); H to 2 Mo"}, "along_the_path": {"before": {"eV_against_the_top_on_the_structures_mesh": -0.18, "parting_C4–H5_Å": 1.1, "bonded": "Mo to 3 Mo; C to 3 Mo (×2); O to 2 Mo; O to 1 Mo"}, "top": {"eV_against_the_top_on_the_structures_mesh": 0.0, "parting_C4–H5_Å": 1.39, "bonded": "Mo to 4 Mo; C to 1 Mo; H to 1 Mo; C to 3 Mo (×2); O to 2 Mo; O to 1 Mo"}, "after": {"eV_against_the_top_on_the_structures_mesh": -0.82, "parting_C4–H5_Å": 2.38, "bonded": "Mo to 4 Mo; C to 2 Mo; H to 3 Mo; C to 3 Mo (×2); O to 1 Mo (×2)"}}, "at_the_top": {"bonds_to_the_slab_Å": {"Mo1–Mo(s)": [2.87, 3.27, 3.39, 3.43], "C4–Mo(s)": [2.23], "H5–Mo(s)": [1.93], "C12–Mo(s)": [2.09, 2.2, 2.37], "O13–Mo(s)": [2.08, 2.34], "C16–Mo(s)": [2.25, 2.25, 2.39], "O17–Mo(s)": [2.11]}, "own_bonds_Å": {"Mo1–C2": 2.35, "Mo1–C4": 2.33, "C2–C4": 1.45, "C4–H5": 1.39, "Mo1–C6": 2.4, "C4–C6": 1.45, "Mo1–C8": 2.42, "C6–C8": 1.41, "Mo1–C10": 2.4, "C2–C10": 1.42, "C8–C10": 1.43, "Mo1–C12": 2.18, "C12–O13": 1.38, "Mo1–C14": 1.98, "C14–O15": 1.16, "Mo1–C16": 2.08, "C16–O17": 1.29, "Mo1–H18": 1.69}, "bader_charge_e": -2.32, "bader_charges_e": {"Mo1": 1.29, "C2": -0.14, "C4": -0.38, "C6": -0.13, "C8": -0.13, "C10": -0.1, "C12": -0.28, "O13": -1.05, "C14": 0.86, "O15": -1.13, "C16": 0.0, "O17": -1.11}, "work_function_eV": {"the_layer_alone": 3.08, "with_it": 3.25}, "wavenumbers_cm-1": "906i 37 68 82 86 122 130 159 202 221 275 285 303 316 372 376 379 404 425 439 449 478 509 525 581 593 621 673 741 775 798 813 823 833 852 892 959 985 1025 1044 1095 1159 1256 1264 1274 1354 1382 1396 1867 1929 3114 3122 3139 3145", "to_the_nearest_spectators_Å": ["H7–N(l) 2.53", "C12–N(l) 2.54", "O17–N(l) 2.62"], "structure_Å": "Mo1 0.00 0.00 2.48; C2 2.05 0.99 3.06; H3 2.98 0.48 2.83; C4 1.35 1.87 2.14; H5 2.25 2.51 1.30; C6 0.20 2.36 2.88; H7 -0.55 3.04 2.48; C8 0.16 1.74 4.15; H9 -0.60 1.89 4.92; C10 1.31 0.90 4.27; H11 1.58 0.31 5.14; C12 -1.82 0.21 1.30; O13 -3.16 0.16 1.64; C14 -1.44 -0.92 3.49; O15 -2.26 -1.46 4.11; C16 0.67 -1.72 1.54; O17 0.81 -2.91 2.01; H18 0.52 -1.20 3.55; Mo(s) -0.67 -1.02 -0.12; Mo(s) -1.43 1.65 -0.17; Mo(s) 2.07 -0.93 -0.05; Mo(s) 1.23 1.63 -0.07; Mo(s) -3.30 -1.05 -0.05; Mo(s) -4.17 1.52 0.02; Mo(s) 0.63 -3.56 0.01; N(l) -1.16 5.11 1.16; N(l) -2.71 2.59 1.13; N(l) 2.07 -4.94 0.90"}}, "notes": ["The two faces' tops are bound in unlike ways, so their difference includes a change of path."], "doubts": ["Some of these results are doubtful; see the notes after them."], "notes_on_the_results": {"doubts": ["In rev-vdW-DF2 1 of 6 starts of MoHCp(CO)3* didn't stay as they were. The lowest of those became MoHCp(CO)2* + CO*, 0.17 eV below the given state, which may be short-lived.", "On PET-MAD 12 of 56 starts of MoHCp(CO)3* broke up, so it may split where it reaches the slab, as most of those starts put it in a ready hole in the layer. Its state is only the lowest that stayed whole.", "In rev-vdW-DF2 1 of 4 starts of MoHCp(CO)3* on the clean face didn't stay as they were. The lowest of those became MoCp(CO)3* + H*, 1.11 eV below the given state, which may be short-lived.", "On PET-MAD 49 of 112 starts of MoHCp(CO)3* on the clean face broke up, so it may split as it lands. Its state is only the lowest that stayed whole."]}, "run_times": ["a search for a fragment's layers with the learned potential PET-MAD (158 atoms): 1,638 s on 16 vCPUs (AMD EPYC).", "anneals by molecular dynamics, and relaxations with a learned potential, and not DFT (132 atoms): 91 s on one shared H100.", "relaxations with a learned potential, and not DFT (132 atoms): 2 s on one shared H100.", "rev-vdW-DF2 relaxation of a slab in our DFT code, 5 runs (132 atoms): 108 to 209 s each on 16 vCPUs (AMD EPYC, Intel Xeon).", "rev-vdW-DF2 single point on a slab in our DFT code, with a search for lower electronic states, 3 runs (132 atoms): 90 to 723 s each on 16 vCPUs (AMD EPYC).", "a search for a fragment's poses with the learned potential PET-MAD (118 atoms): 1,747 s on 16 vCPUs (AMD EPYC).", "a search for a step's saddles with the learned potential PET-MAD, 3 runs (118 to 150 atoms): 2,793 to 4,521 s each on 16 vCPUs (AMD EPYC, Intel Xeon).", "a search for a fragment's poses among spectators with the learned potential PET-MAD (150 atoms): 2,312 s on 16 vCPUs (Intel Xeon).", "rev-vdW-DF2 search for a saddle and its ends in our DFT code, with the learned potential PET-MAD choosing the steps, 3 runs (150 atoms): 2,127 to 31,328 s each on 16 vCPUs (AMD EPYC, Intel Xeon).", "r²SCAN+rVV10 single point on a slab in our DFT code, with a search for lower electronic states, 2 runs (132 to 150 atoms): 503 to 765 s each on 16 vCPUs (AMD EPYC, Intel Xeon).", "optB88-vdW single point on a slab in our DFT code, with a search for lower electronic states, 2 runs (132 to 150 atoms): 161 to 181 s each on 16 vCPUs (AMD EPYC).", "RPBE single point on a slab in our DFT code, with a search for lower electronic states, 2 runs (132 to 150 atoms): 108 to 142 s each on 16 vCPUs (AMD EPYC).", "a run of our DFT code that needed more memory (150 atoms): 359 s on 16 vCPUs (AMD EPYC).", "rev-vdW-DF2 single point on a slab in our DFT code, with a search for lower electronic states (150 atoms): 281 s on 32 vCPUs (AMD EPYC).", "rev-vdW-DF2 force constants of an adsorbate by finite differences in our DFT code, 3 runs (150 atoms): 1,226 to 4,974 s each on 16 vCPUs (AMD EPYC, Intel Xeon)."]}